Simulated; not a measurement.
{"formula": "BaGa2Al2", "space_group": "I4/mmm", "property": "Bader charges", "method": {"name": "r²SCAN, with Bader's analysis of the density", "program": "our DFT code", "known_error": "In our tests on over 100 crystals, our DFT code's and VASP's mean charges of an element differed by 0.01 e in the median, and by about 0.3 e at most, in perchlorates, where our DFT code's match a calculation with all the electrons."}, "notes": ["A Bader charge is not an oxidation state: in a salt it's usually smaller, and in an alloy it also counts how the atoms share the space.", "Our own script averages the atoms' charges, and gives any maximum of the density on a bond between two like atoms of a non-metal or metalloid to those atoms.", "Electrons between the atoms, as in an electride, count as an atom's unless the density has a maximum there."], "values": {"mean_charges_e": {"Ba": 1.17, "Ga": -1.36, "Al": 0.77}, "mean_basin_volumes_Å3": {"Ba": 26.0, "Ga": 27.4, "Al": 15.7}}, "structure": {"cell": {"a": 4.498, "c": 11.092}, "sites": [["Ba", "2a", 0, 0, 0], ["Ga", "4e", 0, 0, 0.3806], ["Al", "4d", 0, 0.5, 0.25]], "relaxed_in": "r²SCAN", "starting_structure": "a calculated one from the Materials Project"}, "ground_state": {"method": "r²SCAN", "program": "our DFT code", "energy_above_hull_meV_per_atom": 0, "magnetic_order": "none"}, "run_times": {"this_property": ["Our DFT code, r²SCAN single point with Bader charges (5 atoms, 864 k-points): 13 s on 4 vCPUs (AMD EPYC)."]}}